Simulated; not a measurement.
{"material": "HfSSe on WSi₂N₄", "family": "stacked monolayers of unlike semiconductors", "design": {"first": "WSi2N4", "second": "HfSSe"}, "what": "The band offsets of one monolayer on another. The barrier for an electron is the second sheet's conduction edge less the first's, and for a hole the first's valence edge less the second's. Where a sheet's two faces are of different elements, the one named last faces the other sheet. A polar sheet's free structure may be given either way up. No sheet's stability was tested. Structures are Cartesian, in Å.", "method": "Each free sheet is relaxed in r²SCAN+rVV10 within its structure type, after a rough relaxation in PBEsol. Its band edges against the vacuum are HSE06's, with r²SCAN's shift by spin–orbit coupling. A slightly strained common cell, relaxed in r²SCAN+rVV10, adds the dipole that joining makes. It stands for a twisted or incommensurate stack, on which the spacing and binding depend. The sheets' mixing of states and screening of each other are left out, as are excitons, and an alloy is one ordered cell. All is in VASP, without spin polarisation.", "check_against_measurements": {"summary": "No barrier for electrons was scored against a measurement in this family. Five between dichalcogenides of Mo, W or Pt were missed by 0.07 eV on average (Baranowski 2017, Li 2021, Catanzaro 2023, Zhao 2024, Zhang 2025). The one that was found for another sheet, from MoS₂ into BN, is converted from two measurements for holes that disagree (Xing 2020, Huberich 2026), and the calculation is 1.3 eV under their mean. The barrier for holes failed its check, mostly through doubtful measurements that it missed by up to 2.8 eV, as from WSe₂ into SnS₂ (Zribi 2019). It was 0.4 to 0.5 eV too small into BN from three dichalcogenides (Ulstrup 2019, Sushko 2020, Magorrian 2022), and 0.4 too large from MoSe₂ into PbI₂ (Xiao 2020). From WS₂ into GaS it is 0.97 eV, against 0.58 for stoichiometric GaS and 0.92 for a sulphur-poor film (Lu 2021). The least change below is a guess from those misses. No binding energy was checked.", "properties": {"barrier for electrons": {"bar": "unchecked", "least_change_taken_as_resolved": "0.6 eV"}}, "failed": {"barrier for holes": "an error in a change of 1.12 eV, against a bar of 0.35 and 1.07 for predicting no change, mostly through three doubtful measurements among nine"}}, "caution": "Some of these results are doubtful; see the notes after them.", "first": {"name": "WSi2N4", "formula": "WSi2N4", "structure_type": "seven planes, like MoSi₂N₄", "edges_against_the_facing_vacuum_eV": {"r2SCAN": {"valence": -5.199, "conduction": -2.913}, "HSE06": {"valence": -5.583, "conduction": -2.824}, "HSE06_with_spin_orbit_shift": {"valence": -5.598, "conduction": -2.868}}, "edges_in_this_cell's_zone": ["Γ", "K"], "gap_eV": 2.73, "least_direct_gap_eV": 2.76, "vacuum_rise_from_far_to_facing_side_eV": 0.0, "before_relaxing": {"symbols": ["N", "Si", "N", "W", "N", "Si", "N"], "cell": [[2.9484, 0.0, 0.0], [-1.4742, 2.553389, 0.0], [0.0, 0.0, 21.318539]], "positions": [[1.4742, 0.85113, 7.0], [0.0, 1.70226, 7.643982], [0.0, 1.70226, 9.463982], [0.0, 0.0, 10.659269], [0.0, 1.70226, 11.854557], [0.0, 1.70226, 13.674557], [1.4742, 0.85113, 14.318539]]}, "relaxed": {"symbols": ["N", "Si", "N", "W", "N", "Si", "N"], "cell": [[2.895136, 0.0, 0.0], [-1.447568, 2.507261, 0.0], [0.0, 0.0, 20.969224]], "positions": [[1.447568, 0.835754, 7.0], [0.0, 1.671507, 7.492922], [0.0, 1.671507, 9.227917], [0.0, -0.0, 10.484612], [0.0, 1.671507, 11.741307], [0.0, 1.671507, 13.476302], [1.447568, 0.835754, 13.969224]]}}, "second": {"name": "HfSSe", "formula": "HfSeS", "structure_type": "octahedra, like CdI₂", "edges_against_the_facing_vacuum_eV": {"r2SCAN": {"valence": -6.143, "conduction": -4.984}, "HSE06": {"valence": -6.394, "conduction": -4.838}, "HSE06_with_spin_orbit_shift": {"valence": -6.246, "conduction": -4.835}}, "edges_in_this_cell's_zone": ["Γ", "M"], "gap_eV": 1.411, "least_direct_gap_eV": 2.289, "vacuum_rise_from_far_to_facing_side_eV": 0.069, "before_relaxing": {"symbols": ["S", "Hf", "Se"], "cell": [[3.6465, 0.0, 0.0], [-1.82325, 3.157962, 0.0], [0.0, 0.0, 17.129279]], "positions": [[-0.0, 2.105308, 7.0], [0.0, 0.0, 8.438812], [1.82325, 1.052654, 10.129279]]}, "relaxed": {"symbols": ["S", "Hf", "Se"], "cell": [[3.689182, 0.0, 0.0], [-1.844591, 3.194925, 0.0], [0.0, 0.0, 16.992775]], "positions": [[-0.0, 2.12995, 7.0], [-0.0, 0.0, 8.385896], [1.844591, 1.064975, 9.992775]]}}, "alignment": "type II, with electrons in HfSSe and holes in WSi₂N₄, 0.88 eV apart", "barriers_from_first_into_second_eV": {"electron": -1.847, "hole": 0.528}, "stack": {"principal_strains": [[-0.0182, -0.0182], [0.0193, 0.0193]], "spacing_A": 3.393, "rigid_binding_meV_per_A2": 16.86, "rise_of_second_sheet_by_the_dipole_eV": 0.12, "before_relaxing": {"symbols": ["N", "Si", "N", "W", "N", "Si", "N", "N", "Si", "N", "W", "N", "Si", "N", "N", "Si", "N", "W", "N", "Si", "N", "N", "Si", "N", "W", "N", "Si", "N", "N", "Si", "N", "W", "N", "Si", "N", "N", "Si", "N", "W", "N", "Si", "N", "N", "Si", "N", "W", "N", "Si", "N", "S", "Hf", "Se", "S", "Hf", "Se", "S", "Hf", "Se", "S", "Hf", "Se"], "cell": [[7.520403, 0.0, 0.0], [3.760202, 6.512861, 0.0], [0.0, 0.0, 27.093999]], "positions": [[8.057574, 5.892588, 7.0], [7.520403, 4.341907, 7.492922], [7.520403, 4.341907, 9.227917], [9.131918, 4.652043, 10.484612], [7.520403, 4.341907, 11.741307], [7.520403, 4.341907, 13.476302], [8.057574, 5.892588, 13.969224], [5.908888, 4.031771, 7.0], [5.371717, 2.48109, 7.492922], [5.371717, 2.48109, 9.227917], [6.983231, 2.791226, 10.484612], [5.371717, 2.48109, 11.741307], [5.371717, 2.48109, 13.476302], [5.908888, 4.031771, 13.969224], [3.760201, 2.170953, 7.0], [3.22303, 0.620272, 7.492922], [3.22303, 0.620272, 9.227917], [4.834545, 0.930409, 10.484612], [3.22303, 0.620272, 11.741307], [3.22303, 0.620272, 13.476302], [3.760201, 2.170953, 13.969224], [1.611515, 0.310136, 7.0], [4.834545, 5.272316, 7.492922], [4.834545, 5.272316, 9.227917], [6.44606, 5.582452, 10.484612], [4.834545, 5.272316, 11.741307], [4.834545, 5.272316, 13.476302], [1.611515, 0.310136, 13.969224], [3.22303, 4.962179, 7.0], [2.685859, 3.411498, 7.492922], [2.685859, 3.411498, 9.227917], [4.297373, 3.721635, 10.484612], [2.685859, 3.411498, 11.741307], [2.685859, 3.411498, 13.476302], [3.22303, 4.962179, 13.969224], [8.594746, 3.101362, 7.0], [8.057575, 1.550681, 7.492922], [8.057575, 1.550681, 9.227917], [2.148687, 1.860817, 10.484612], [8.057575, 1.550681, 11.741307], [8.057575, 1.550681, 13.476302], [8.594746, 3.101362, 13.969224], [6.446059, 1.240545, 7.0], [9.66909, 6.202724, 7.492922], [9.66909, 6.202724, 9.227917], [0.0, 0.0, 10.484612], [9.66909, 6.202724, 11.741307], [9.66909, 6.202724, 13.476302], [6.446059, 1.240545, 13.969224], [4.070201, 2.340954, 20.093999], [2.190101, 3.42643, 18.708103], [2.190101, 1.255477, 17.101224], [7.830403, 2.340954, 20.093999], [5.950302, 3.42643, 18.708103], [5.950302, 1.255477, 17.101224], [5.950302, 5.597384, 20.093999], [0.31, 0.17, 18.708103], [4.070202, 4.511907, 17.101224], [9.710504, 5.597384, 20.093999], [4.070201, 0.17, 18.708103], [7.830403, 4.511907, 17.101224]]}, "relaxed": {"symbols": ["N", "Si", "N", "W", "N", "Si", "N", "N", "Si", "N", "W", "N", "Si", "N", "N", "Si", "N", "W", "N", "Si", "N", "N", "Si", "N", "W", "N", "Si", "N", "N", "Si", "N", "W", "N", "Si", "N", "N", "Si", "N", "W", "N", "Si", "N", "N", "Si", "N", "W", "N", "Si", "N", "S", "Hf", "Se", "S", "Hf", "Se", "S", "Hf", "Se", "S", "Hf", "Se"], "cell": [[7.520403, 0.0, 0.0], [3.760202, 6.512861, 0.0], [0.0, 0.0, 27.33978]], "positions": [[8.057835, 5.892441, 7.000332], [7.520494, 4.341833, 7.512737], [7.520473, 4.341915, 9.241398], [9.131765, 4.651853, 10.512316], [7.520735, 4.341836, 11.784538], [7.520853, 4.342062, 13.514599], [8.05847, 5.894237, 14.024692], [5.908948, 4.031934, 7.000346], [5.371845, 2.481661, 7.512641], [5.371923, 2.481385, 9.241562], [6.983599, 2.79159, 10.512499], [5.371475, 2.482063, 11.783019], [5.372373, 2.481968, 13.5124], [5.908991, 4.031794, 14.027052], [3.760286, 2.170911, 7.0], [3.223677, 0.619856, 7.512628], [3.223453, 0.619956, 9.241523], [4.834685, 0.930902, 10.512258], [3.223625, 0.620577, 11.783861], [3.223357, 0.620403, 13.51365], [3.761125, 2.171585, 14.027249], [1.611848, 0.309515, 7.000027], [4.834077, 5.27197, 7.512488], [4.834576, 5.272386, 9.241524], [6.446446, 5.582132, 10.51291], [4.834571, 5.271403, 11.782797], [4.834016, 5.271602, 13.512131], [1.61084, 0.308163, 14.021949], [3.222526, 4.962183, 7.000004], [2.685414, 3.411131, 7.512616], [2.685749, 3.411328, 9.241487], [4.297095, 3.721473, 10.51234], [2.68564, 3.410761, 11.783614], [2.685422, 3.411282, 13.513281], [3.220772, 4.963373, 14.020273], [8.59465, 3.101168, 7.0004], [8.058212, 1.550217, 7.512465], [8.057693, 1.550358, 9.24139], [2.149386, 1.860515, 10.512155], [8.059021, 1.550821, 11.781517], [8.058811, 1.550063, 13.510083], [8.595122, 3.099981, 14.02606], [6.446491, 1.241006, 7.0], [9.669247, 6.203292, 7.512408], [9.669444, 6.202771, 9.241315], [0.000258, -0.000134, 10.51192], [9.668646, 6.202846, 11.781052], [9.668932, 6.203304, 13.509299], [6.448049, 1.240705, 14.015161], [4.068172, 2.341655, 20.33978], [2.190267, 3.426446, 18.988898], [2.190421, 1.2573, 17.414608], [7.829602, 2.341099, 20.338855], [5.9503, 3.426005, 18.990142], [5.947509, 1.255037, 17.418229], [5.948507, 5.597912, 20.339174], [0.30974, 0.169652, 18.989017], [4.072411, 4.510876, 17.415463], [9.708808, 5.597626, 20.338609], [4.069461, 0.170752, 18.989681], [7.8296, 4.511167, 17.414524]]}}, "notes_on_the_results": {"warnings": ["One barrier is too near zero for this method to settle the type of alignment."]}, "run_times": ["r²SCAN+rVV10 relaxation of a free sheet in VASP, on 11×11 k-points (7 atoms): 219 s on 16 vCPUs (AMD EPYC).", "r²SCAN and HSE06 bands of a free sheet in VASP, on 18×18 k-points (7 atoms): 476 s on 16 vCPUs (Intel Xeon).", "r²SCAN bands of a free sheet with spin–orbit coupling in VASP, on 36×36 k-points (7 atoms): 925 s on 16 vCPUs (AMD EPYC).", "r²SCAN+rVV10 relaxation of a free sheet in VASP, on 9×9 k-points (3 atoms): 1,118 s on 16 vCPUs (AMD EPYC).", "r²SCAN and HSE06 bands of a free sheet in VASP, on 12×12 k-points (3 atoms): 145 s on 16 vCPUs (Intel Xeon).", "r²SCAN bands of a free sheet with spin–orbit coupling in VASP, on 24×24 k-points (3 atoms): 318 s on 16 vCPUs (Intel Xeon).", "r²SCAN+rVV10 search for the stack's spacing in VASP, on 3×3 k-points (61 atoms): 891 s on 16 vCPUs (AMD EPYC).", "r²SCAN+rVV10 relaxation of the stack in VASP, on 3×3 k-points (61 atoms): 1,753 s on 16 vCPUs (AMD EPYC).", "r²SCAN+rVV10 energy and dipole of the stack in VASP, on 3×3 k-points (61 atoms): 766 s on 16 vCPUs (AMD EPYC).", "r²SCAN+rVV10 energy and dipole of the stack's lower sheet in VASP, on 3×3 k-points (49 atoms): 464 s on 16 vCPUs (Intel Xeon).", "r²SCAN+rVV10 energy and dipole of the stack's upper sheet in VASP, on 3×3 k-points (12 atoms): 197 s on 16 vCPUs (AMD EPYC)."]}